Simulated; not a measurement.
{"material": "Im-3m Mo(100) on P4/mmm TiAlN₂(001) [rock salt (100)]", "family": "joints between two conductors", "design": {"substrate": "TiAlN2", "film": "Mo", "fit": 1}, "method": "One abrupt interface between two stoichiometric slabs in vacuum, at 0 K, with the film strained to the substrate. Indices are on the axes of each space group's standard setting. Each crystal was relaxed beforehand in r²SCAN+rVV10 in VASP. The learned potential PET-MAD ranked its faces and endings, and with D3 chose the arrangement, and but for magnetic metals and some other magnets set the film's thinning and inner displacements and each slab's far face, which DFT holds as they are. r²SCAN+rVV10 in our DFT code (PAW, 480 eV, dipole correction) relaxed up to 6 Å on each side of the interface, and the same atoms of each slab alone, for up to three pairs of endings. The values are those of the pair with the highest work of separation less the cost of its two cuts, which is the potential's less what the bare slabs gain in DFT.", "check_against_measurements": {"summary": "The works were compared with published values for 30 pairs. The 6 pairs of solid elements, whose values rest on estimated surface energies, were 0.27 J/m² off (root mean square), but the 24 of a metal on a carbide, nitride or boride, mostly measured as liquid drops and then raised by 28% (the median by which the solid metals' calculated surface energies exceed their liquids' measured surface tensions), were 1.3 J/m² too high on average, and their differences hardly beat predicting none (1.15 against 1.26 J/m²). The work functions of 41 faces, nearly all of elements, were 0.31 eV off, and 0.11 eV too low on average. Works between other compounds, and the distance, are unchecked. About a fifth of the library was added after this comparison: most of its magnets, ordered alloys and semimetals, every crystal of over 24 atoms, and those with Pr, Nd or a noble gas.", "properties": {"work of separation": {"bar": "missed, with an error in a change of 1.18 J/m², against a bar of 0.45 and 1.44 for predicting no change", "least_change_taken_as_resolved": "1.45 J/m²"}, "contact potential": {"bar": "missed, with an error in a change of 0.41 eV, against a bar of 0.30 and 0.82 for predicting no change", "least_change_taken_as_resolved": "0.45 eV"}}}, "warnings": ["Under this face, TiAlN₂'s ordered cell has planes with unlike shares of Al and Ti, where a random alloy's are alike. So its bare levels and the values belong to this ordering and ending, and needn't be the alloy's.", "TiAlN₂ is a small ordered cell, which stands for a crystal whose mixed atoms are usually disordered.", "Nothing tests how far the two crystals would react in time, or whether this interface could be grown. Other faces, endings or oxygen contents can give very different values."], "substrate": {"formula": "TiAlN2", "space_group": "P4/mmm", "lattice_lengths_A": [2.923, 2.923, 4.207], "face": "(001)", "cells_in_the_ending": 1, "outer_planes_before_relaxing": "TiN, AlN at 2.1 Å", "on_the_relaxed_bare_face": "each element's outermost atom lies at a depth of 0.0 Å for N, 0.0 Å for Ti and 2.1 Å for Al", "bare_work_function_eV": 1.65}, "film": {"formula": "Mo", "space_group": "Im-3m", "lattice_lengths_A": [3.149, 3.149, 3.149], "face": "(100)", "cells_in_the_ending": 1, "outer_planes_before_relaxing": "Mo, Mo at 1.6 Å", "note": "The lattice lengths are the unstrained crystal's, and the bare levels the strained film's.", "bare_work_function_eV": 3.94}, "fit": "4 cells of Mo(100) on 5 of TiAlN₂(001), with [010] along [120], in 42.7 Å² and 92 atoms; the film is strained by +3.8% and +3.8% in the plane and −2.3% along its normal", "values": {"work_of_separation_J_per_m2": 3.62, "shortest_distance_across_A": 2.28, "contact_potential_eV": 2.29}, "standard_errors": {}, "definitions": {"work_of_separation_J_per_m2": "The energy to part the interface into two relaxed slabs, with the film still strained.", "shortest_distance_across_A": "The shortest distance between an atom of the substrate and one of the film.", "contact_potential_eV": "The film's work function less the substrate's, on the bare faces that join."}, "search": ["the learned potential PET-MAD, with D3's dispersion, relaxed 32 placings of 2 pairs of endings, and has a work of separation of 3.34 J/m² for this one", "TiAlN₂ ends, before relaxing and in one cell of its face, in TiN, AlN at 2.1 Å", "TiAlN₂'s indices are on its ordered cell's axes, and its (001) is the (100) face of its parent rock salt"], "other_endings": ["in the same DFT with TiAlN₂ ending in AlN, TiN at 2.1 Å, which ranks 0.92 J/m² behind: contact potential +1.36 eV and work of separation 2.69 J/m², with a bare work function of 2.58 eV for TiAlN₂ and Mo–N nearest across (its joined cell's furthest atom, of Al, moved 0.46 Å)"], "bonding": "shortest distance across 2.28 Å (Mo–N, the film's atom first); contacts within 1.17 times their covalent radii and 0.7 Å of both atoms' shortest: Mo–N 9.4 per nm² at 2.28 Å, Mo–Ti 30.4 per nm² at 2.55–3.33 Å", "structure": {"cell_A": [[2.923, 5.847, 0.0], [-5.847, 2.923, 0.0], [0.0, 0.0, 38.4]], "symbols": "Al N Ti N Al N Ti N Al N Ti N Al N Ti N Al N Ti N Al N Ti N Al N Ti N Al N Ti N Al N Ti N Al N Ti N Al N Ti N Al N Ti N Al N Ti N Al N Ti N Al N Ti N Mo Mo Mo Mo Mo Mo Mo Mo Mo Mo Mo Mo Mo Mo Mo Mo Mo Mo Mo Mo Mo Mo Mo Mo Mo Mo Mo Mo Mo Mo Mo Mo", "substrate_atoms": 60, "positions_from_the_learned_potential_A": [[-2.92, 2.93, 7.72], [-1.47, 4.39, 7.63], [-1.46, 4.38, 9.79], [-2.92, 2.92, 9.8], [-2.92, 2.92, 11.87], [-1.46, 4.39, 11.87], [-1.47, 4.39, 13.97], [-2.92, 2.92, 13.93], [-2.93, 2.9, 16.1], [-1.49, 4.41, 16.01], [-1.48, 4.33, 18.17], [-2.9, 2.9, 18.09], [-2.92, 5.85, 7.72], [-1.47, 7.31, 7.63], [-1.46, 7.31, 9.79], [-2.92, 5.85, 9.8], [-2.92, 5.85, 11.87], [-1.46, 7.31, 11.87], [-1.46, 7.31, 13.96], [-2.92, 5.85, 13.93], [-2.91, 5.87, 16.1], [-1.46, 7.31, 16.04], [-1.46, 7.31, 18.44], [-2.94, 5.87, 18.09], [-0.0, 0.0, 7.72], [-4.39, 4.39, 7.63], [-4.39, 4.38, 9.79], [2.92, 5.85, 9.8], [0.0, 0.0, 11.87], [-4.39, 4.39, 11.87], [-4.37, 4.37, 13.97], [-5.84, 2.92, 13.93], [-5.82, 2.91, 16.1], [-4.35, 4.36, 16.01], [-4.36, 4.44, 18.16], [-5.82, 2.94, 18.09], [-0.0, 2.93, 7.72], [1.46, 4.39, 7.63], [1.46, 4.38, 9.79], [-0.0, 2.92, 9.8], [0.0, 2.92, 11.87], [1.46, 4.39, 11.87], [1.47, 4.39, 13.97], [0.0, 2.92, 13.95], [0.0, 2.92, 15.97], [1.49, 4.41, 16.01], [1.4, 4.4, 18.16], [0.0, 2.92, 17.82], [-0.0, 5.85, 7.72], [-1.47, 1.46, 7.63], [-1.46, 1.46, 9.79], [-0.0, 5.85, 9.8], [0.0, 5.85, 11.87], [-1.46, 1.46, 11.87], [-1.47, 1.45, 13.97], [-0.0, 5.84, 13.93], [-0.02, 5.86, 16.1], [-1.49, 1.43, 16.01], [-1.4, 1.44, 18.17], [-0.02, 5.83, 18.09], [0.02, 2.94, 30.77], [-2.18, 2.2, 29.51], [0.01, 2.93, 27.89], [-2.19, 2.2, 26.4], [0.01, 2.93, 24.82], [-2.18, 2.19, 23.33], [0.01, 2.93, 21.71], [-2.33, 2.49, 20.28], [1.48, 5.86, 30.77], [-0.72, 5.12, 29.51], [1.47, 5.86, 27.89], [-0.73, 5.12, 26.4], [1.47, 5.85, 24.83], [-0.73, 5.12, 23.34], [1.47, 5.85, 21.76], [-0.42, 5.26, 20.28], [-2.91, 4.4, 30.77], [-5.11, 3.66, 29.51], [-2.92, 4.39, 27.89], [-5.11, 3.66, 26.4], [-2.92, 4.39, 24.83], [-5.1, 3.66, 23.33], [-2.91, 4.39, 21.77], [-5.41, 3.51, 20.28], [-1.45, 7.32, 30.77], [-3.65, 6.59, 29.51], [-1.45, 7.32, 27.89], [-3.65, 6.58, 26.4], [-1.45, 7.31, 24.82], [-3.65, 6.59, 23.33], [-1.45, 7.31, 21.73], [-3.5, 6.27, 20.28]], "relaxed_positions_A": [[-2.92, 2.93, 7.72], [-1.47, 4.39, 7.63], [-1.46, 4.38, 9.79], [-2.92, 2.92, 9.8], [-2.92, 2.92, 11.87], [-1.46, 4.39, 11.87], [-1.48, 4.4, 13.97], [-2.92, 2.92, 13.94], [-2.93, 2.9, 16.13], [-1.49, 4.41, 16.03], [-1.47, 4.33, 18.26], [-2.91, 2.9, 18.12], [-2.92, 5.85, 7.72], [-1.47, 7.31, 7.63], [-1.46, 7.31, 9.79], [-2.92, 5.85, 9.8], [-2.92, 5.85, 11.87], [-1.46, 7.31, 11.87], [-1.46, 7.31, 13.97], [-2.93, 5.85, 13.94], [-2.92, 5.87, 16.13], [-1.46, 7.31, 16.07], [-1.46, 7.31, 18.46], [-2.94, 5.87, 18.12], [-0.0, 0.0, 7.72], [-4.39, 4.39, 7.63], [-4.39, 4.38, 9.79], [2.92, 5.85, 9.8], [0.0, 0.0, 11.87], [-4.39, 4.39, 11.87], [-4.37, 4.37, 13.97], [-5.84, 2.93, 13.94], [-5.83, 2.92, 16.13], [-4.36, 4.36, 16.03], [-4.38, 4.44, 18.26], [-5.82, 2.94, 18.12], [-0.0, 2.93, 7.72], [1.46, 4.39, 7.63], [1.46, 4.38, 9.79], [-0.0, 2.92, 9.8], [0.0, 2.92, 11.87], [1.46, 4.39, 11.87], [1.48, 4.4, 13.97], [0.0, 2.92, 13.96], [0.0, 2.92, 16.01], [1.49, 4.41, 16.03], [1.41, 4.39, 18.26], [0.0, 2.92, 17.86], [-0.0, 5.85, 7.72], [-1.47, 1.46, 7.63], [-1.46, 1.46, 9.79], [-0.0, 5.85, 9.8], [0.0, 5.85, 11.87], [-1.46, 1.46, 11.87], [-1.48, 1.45, 13.97], [-0.0, 5.84, 13.94], [-0.02, 5.85, 16.13], [-1.49, 1.43, 16.03], [-1.41, 1.45, 18.26], [-0.02, 5.83, 18.12], [0.01, 2.93, 30.84], [-2.19, 2.19, 29.58], [0.0, 2.93, 27.96], [-2.19, 2.19, 26.47], [0.0, 2.92, 24.91], [-2.19, 2.21, 23.4], [0.0, 2.92, 21.76], [-2.4, 2.6, 20.32], [1.47, 5.85, 30.84], [-0.73, 5.12, 29.58], [1.47, 5.85, 27.96], [-0.73, 5.12, 26.47], [1.46, 5.85, 24.96], [-0.71, 5.11, 23.4], [1.46, 5.85, 21.95], [-0.32, 5.32, 20.32], [-2.91, 4.39, 30.84], [-5.11, 3.66, 29.58], [-2.92, 4.39, 27.96], [-5.12, 3.65, 26.47], [-2.92, 4.38, 24.96], [-5.13, 3.66, 23.4], [-2.92, 4.39, 21.95], [-5.53, 3.45, 20.32], [-1.45, 7.31, 30.84], [-3.65, 6.58, 29.58], [-1.46, 7.31, 27.96], [-3.65, 6.58, 26.47], [-1.46, 7.31, 24.91], [-3.65, 6.56, 23.4], [-1.46, 7.31, 21.79], [-3.45, 6.17, 20.32]], "largest_force_eV_per_A": 0.041}, "run_times": ["structure search with the learned potential PET-MAD and D3 (92 atoms): 116 s on 16 vCPUs (Intel Xeon).", "r²SCAN+rVV10 relaxation of a slab in our DFT code, 5 runs (32 to 92 atoms): 62 to 448 s each on 16 vCPUs (Intel Xeon).", "r²SCAN+rVV10 single point of a slab in our DFT code, 5 runs (32 to 92 atoms): 27 to 253 s each on 16 vCPUs (Intel Xeon)."]}